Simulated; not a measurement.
{"formula": "NiAu2Ga2", "space_group": "P2_1/m", "property": "orbital make-up of the electronic states", "method": {"name": "r²SCAN, with Löwdin's projections of the states", "program": "our DFT code", "known_error": "In our tests on 61 crystals, our DFT code and VASP agreed within 0.05 eV on a centre and 1 point on a share nine times in ten, but another choice of orbitals often changes a share by 10 to 60% of itself, and typically moves a centre by 0.1 eV, or by 0.3 for an early metal's d and 0.7 for a metal's p."}, "notes": ["Our DFT code projects the states on free atoms' orbitals, made orthogonal by Löwdin's method, and our own script averages over energy, so counts and shares are approximate.", "A shell's centre is the mean energy of the middle 80% of its filled states, over all its element's atoms, and its marks are the means around their 10% and 90% points. Its count includes its share of the bonds, so a formally empty shell has one too.", "Energies are from the Fermi level, and states are counted down to −12 eV, or −17 for Ga 4s and Ga 4p. A shell may have gaps between its marks, so its centre is a mean and needn't be a level. Weight in a distant band can pull a mark far out, and the centre too.", "Densities of states are of both spins, and are converged to about 5%, except beside narrow peaks and in dips. Those at the Fermi level are averaged over about 0.1 eV, so beside a steep edge they take in its tail.", "The rest of the states lies in shells that aren't named, such as most elements' outer s, or in no orbital, as between the atoms. Most metals' empty p shells aren't projected on, so their neighbours' counts and shares take in part of that weight.", "These states are calculated without spin–orbit coupling, which would split Au 5d."], "structure": {"cell": {"a": 5.861, "b": 3.896, "c": 7.488, "beta": 110.95}, "sites": [["Ni", "2e", 0.019, 0.25, 0.1128], ["Au", "2e", 0.3119, 0.25, 0.4899], ["Au", "2e", 0.3182, 0.25, 0.9096], ["Ga", "2e", 0.7207, 0.25, 0.7912], ["Ga", "2e", 0.8323, 0.25, 0.3446]], "relaxed_in": "r²SCAN", "starting_structure": "a calculated one from the Alexandria database"}, "values": {"filled_shells": {"Ni 3d": {"electrons_per_atom": 8.9, "centre_eV": -1.75, "lower_mark_eV": -3.5, "upper_mark_eV": -0.7}, "Au 5d": {"electrons_per_atom": 9.6, "centre_eV": -5.11, "lower_mark_eV": -6.6, "upper_mark_eV": -3.2}, "Ga 4s": {"electrons_per_atom": 1.3, "centre_eV": -6.58, "lower_mark_eV": -9.5, "upper_mark_eV": -1.6}, "Ga 4p": {"electrons_per_atom": 2.2, "centre_eV": -3.96, "lower_mark_eV": -7.9, "upper_mark_eV": -0.7}}, "states_at_the_fermi_level_per_eV_per_atom": 0.35, "mean_states_per_eV_per_atom_in_ranges_from_the_fermi_level": {"−1.5 to 0 eV": 0.78, "−0.3 to 0 eV": 0.38, "0 to 0.3 eV": 0.31, "0 to 1.5 eV": 0.29}, "shares_at_the_fermi_level_percent": {"Ga 4p": 37, "Ni 3d": 31, "Au 5d": 9, "Ga 4s": 9, "the rest": 13}, "states_at_the_fermi_level_per_eV_per_atom_of_its_element": {"Ni 3d": 0.54, "Au 5d": 0.082, "Ga 4s": 0.079, "Ga 4p": 0.32}}, "ground_state": {"method": "r²SCAN", "program": "our DFT code", "energy_above_hull_meV_per_atom": 44, "magnetic_order": "none"}, "notes_on_the_results": {"notes": ["Within 1.5 eV of the Fermi level the density of states, per eV and atom and averaged over about 0.1 eV, is highest (1.26) at −1.35 eV. It stays above half of that from −2.48 to −0.58 eV, which reaches beyond those 1.5 eV. Within 1.5 eV of the Fermi level it is lowest (0.25) at +0.75 eV."]}, "run_times": {"this_property": ["Our DFT code, r²SCAN single point with density of states (10 atoms, 315 k-points, 2,040-point k-mesh for the density of states): 47 s on 16 vCPUs (AMD EPYC)."]}}